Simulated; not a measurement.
{"formula": "Ba2CaMg16", "space_group": "R3m", "property": "electric field gradients and quadrupole couplings", "method": {"name": "r²SCAN", "program": "dft", "known_error": "In our tests on 74 crystals, 83 quadrupole couplings of various elements lay typically 10% from the measured ones, and within 25% four times in five, though small ones can be far off."}, "notes": ["The gradients are for atoms at rest. Vzz is the tensor's principal value of largest size. A coupling is the size of eQVzz/h, for the isotope's tabulated quadrupole moment Q (Stone, IAEA, INDC(NDS)-0833, 2021). A site's number counts its element's sites in the structure's order."], "caution": "Some of these results are doubtful; see the notes after them.", "structure": {"cell": {"a": 10.772, "c": 15.602}, "sites": [["Ba", "3a", 0, 0, 0], ["Ba", "3a", 0, 0, 0.3159], ["Ca", "3a", 0, 0, 0.5665], ["Mg", "3a", 0, 0, 0.7713], ["Mg", "9b", 0.1644, 0.8356, 0.1443], ["Mg", "9b", 0.1668, 0.8332, 0.8355], ["Mg", "9b", 0.1699, 0.8301, 0.4906], ["Mg", "18c", 0.0005, 0.2986, 0.6579]], "relaxed_in": "r²SCAN", "starting_structure": "a calculated one from the Alexandria database"}, "values": {"sites": {"Ba1": {"Vzz_1e21_V_per_m2": -0.57, "asymmetry": 0.0, "isotope": "137Ba", "quadrupole_coupling_size_MHz": 3.24, "highest_NQR_line_MHz": 1.62}, "Ba2": {"Vzz_1e21_V_per_m2": null}, "Ca": {"Vzz_1e21_V_per_m2": 1.76, "asymmetry": 0.0, "isotope": "43Ca", "quadrupole_coupling_size_MHz": 1.74, "highest_NQR_line_MHz": 0.373}, "Mg1": {"Vzz_1e21_V_per_m2": 1.02, "asymmetry": 0.0, "Vzz_axis": "along c (towards a neighbouring Ca)", "isotope": "25Mg", "quadrupole_coupling_size_MHz": 4.92, "highest_NQR_line_MHz": 1.48}, "Mg2": {"Vzz_1e21_V_per_m2": -0.51, "asymmetry": 0.77, "Vzz_axis": "at right angles to c", "isotope": "25Mg", "quadrupole_coupling_size_MHz": 2.46, "highest_NQR_line_MHz": 0.676}, "Mg3": {"Vzz_1e21_V_per_m2": 0.49, "asymmetry": 0.22, "Vzz_axis": "at 67° to its shortest bond (to Mg)", "isotope": "25Mg", "quadrupole_coupling_size_MHz": 2.37, "highest_NQR_line_MHz": 0.704}, "Mg4": {"Vzz_1e21_V_per_m2": -0.25, "asymmetry": 0.46, "Vzz_axis": "at 56° to its shortest bond (to Mg)", "isotope": "25Mg", "quadrupole_coupling_size_MHz": 1.2, "highest_NQR_line_MHz": 0.347}, "Mg5": {"Vzz_1e21_V_per_m2": 0.54, "asymmetry": 0.67, "Vzz_axis": "at 72° to its shortest bond (to Mg)", "isotope": "25Mg", "quadrupole_coupling_size_MHz": 2.58, "highest_NQR_line_MHz": 0.722}}}, "ground_state": {"method": "r²SCAN", "program": "dft", "energy_above_hull_meV_per_atom": 14, "magnetic_order": "none"}, "notes_on_the_results": {"notes": ["In 10²¹ V/m², Vzz comes out as +0.77 (asymmetry 0.00) at Ba2. That isn't given as a value, since it changes much with the k-points.", "At Mg4, a coarser mesh of k-points changes the gradient by 8%.", "At Ba1 and Ca, a coarser mesh of k-points may change the gradient by up to a quarter, or by 0.04 × 10²¹ V/m² where it is small."]}, "run_times": {"this_property": ["r²SCAN single point with electric field gradients, 2 runs (19 atoms): 14 s (196 k-points) and 30 s (400 k-points) on 16 vCPUs (AMD EPYC)."]}}